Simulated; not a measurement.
{"formula": "GdH3", "space_group": "P6_3/mmc", "property": "altermagnetism and spin splitting", "method": {"name": "r²SCAN", "program": "dft", "known_error": "Its classing of a given order agreed with a second analysis for all 137 antiferromagnets in our tests, so it is as sure as the calculated order and structure."}, "notes": ["These values belong to the calculated collinear order, which may well not be the real one, and another order would have others.", "The remaining notes are on the crystal's structure and ground state.", "A real form can lie above another if it is made at high pressure or temperature. DFT can also misrank two forms, as r²SCAN puts rutile above anatase, and hcp Co above bcc.", "r²SCAN can choose the wrong magnetic order, or give one to a crystal that really has none."], "caution": "The crystal's structure or ground state is in some doubt; see the notes after the results.", "values": {"is_altermagnet": false, "largest_spin_moment_within_a_sphere_μB": 6.81}, "structure": {"cell": {"a": 3.72, "c": 6.701}, "sites": [["Gd", "2c", "1/3", "2/3", 0.25], ["H", "2b", 0, 0, 0.25], ["H", "4f", "1/3", "2/3", 0.5931]], "relaxed_in": "r²SCAN", "starting_structure": "a calculated one from the Materials Project"}, "ground_state": {"method": "r²SCAN", "program": "dft", "energy_above_hull_meV_per_atom": 6, "magnetic_order": "antiferromagnetic", "kind_of_order_is_decided_in_this_method": false}, "notes_on_the_results": {"notes": ["In the calculated order, spins are opposed in 2/3 of the Gd–Gd pairs at 3.72 Å and in 2/3 at 3.98 Å. The real crystal's pattern can be another.", "It isn't an altermagnet, since a translation takes one spin's atoms to the other's, which makes the two spins' bands the same at every k-point. None of the orders that were searched is one.", "The remaining notes are on the crystal's structure and ground state.", "The crystal lies 6 meV per atom above another structure of this formula, a measured one (COD 1520968) in space group P-3c1.", "The magnetic order is undecided, since the lowest states are too close to rank with confidence.", "In r²SCAN, a gap as narrow as this crystal's is often half the real one, or less."]}}